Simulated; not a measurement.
{"formula": "SrMnF5", "space_group": "C2/c", "property": "electric field gradients and quadrupole couplings", "method": {"name": "r²SCAN+U (U = 1.7 eV on Mn)", "program": "dft", "known_error": "In our tests on 74 crystals, none a known magnet or with a U, 83 quadrupole couplings lay typically 10% from the measured ones, but small ones can be far off, and in four salts with nearly degenerate d orbitals Fe's Mössbauer splittings were mostly 1.6 to 3 times too large."}, "notes": ["The gradients are for atoms at rest. Vzz is the tensor's principal value of largest size. A coupling is the size of eQVzz/h, for the isotope's tabulated quadrupole moment Q (Stone, IAEA, INDC(NDS)-0833, 2021). A site's number counts its element's sites in the structure's order.", "The gradients are those of the magnetic state, whose order, uneven filling of the orbitals or slight distortion can give a site a gradient or an asymmetry that the structure's symmetry forbids. Where it makes a site's atoms differ, the largest is given. An NQR line leaves out the hyperfine field of that order, which would split it.", "The remaining notes are on the crystal's structure and ground state.", "In our tests on five chlorides and bromides, the gap in r²SCAN with a U was up to 1.5 eV too narrow. We have tested no fluoride, whose gap may be several eV too narrow.", "r²SCAN+U can choose the wrong magnetic order, or give one to a crystal that really has none."], "caution": "Some of these results are doubtful; see the notes after them.", "values": {"sites": {"Sr": {"Vzz_1e21_V_per_m2": -2.78, "asymmetry": 0.23, "isotope": "87Sr", "quadrupole_coupling_size_MHz": 20.5, "highest_NQR_line_MHz": 3.4}, "Mn": {"Vzz_1e21_V_per_m2": -5.71, "asymmetry": 0.75, "Vzz_axis": "at 86° to its shortest bond (to F)", "isotope": "55Mn", "quadrupole_coupling_size_MHz": 45.6, "highest_NQR_line_MHz": 12.6}, "F1": {"Vzz_1e21_V_per_m2": 4.94, "asymmetry": 0.91}, "F2": {"Vzz_1e21_V_per_m2": 10.4, "asymmetry": 0.35}, "F3": {"Vzz_1e21_V_per_m2": 7.83, "asymmetry": 0.39}}}, "structure": {"cell": {"a": 6.249, "b": 8.725, "c": 7.459, "beta": 100.32}, "sites": [["Sr", "4e", 0, 0.3832, 0.25], ["Mn", "4a", 0, 0, 0], ["F", "4e", 0, 0.1064, 0.25], ["F", "8f", 0.1128, 0.1778, 0.6062], ["F", "8f", 0.2048, 0.4382, 0.995]], "relaxed_in": "r²SCAN+U (U = 1.7 eV on Mn)", "starting_structure": "a calculated one from the Alexandria database"}, "ground_state": {"method": "r²SCAN+U", "program": "dft", "energy_above_hull_meV_per_atom": 10, "magnetic_order": "antiferromagnetic"}, "notes_on_the_results": {"notes": ["By Löwdin's projections, Mn's d orbitals hold 4.88 electrons, and dxy + dx²−y² − (dxz + dyz)/2 − dz² is −0.48, with z along the axis of Vzz. These counts move charge from anions to cations, so they compare only between sites with like neighbours, and to about 0.03 electron. A positive imbalance makes Vzz more positive, but uneven p orbitals, which aren't counted, often outweigh it.", "Where the asymmetry is near 1, Vzz's sign and axis say little.", "The remaining notes are on the crystal's structure and ground state.", "The crystal lies 10 meV per atom above another structure of this formula, one built by analogy with a form of CaMnF₅, in space group C2/c too but with its atoms arranged differently.", "The electrons with a U may settle in several states, and this is the lowest that a search found in this cell."]}, "run_times": {"this_property": ["r²SCAN+U single point with electric field gradients (14 atoms, 216 k-points, spin-polarised): 36 s on 16 vCPUs (AMD EPYC).", "r²SCAN+U single point (14 atoms, 216 k-points, spin-polarised): 44 s on 16 vCPUs (AMD EPYC).", "Together these used 21 vCPU-minutes."]}}